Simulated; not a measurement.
{"formula": "LiCa7Ge3H3", "space_group": "Pnma", "property": "point defect", "of": {"defect": "N on Ge's site", "site": ["Ge", "4c", 0.3929, 0.25, 0.4235]}, "method": {"name": "r²SCAN supercell at one k-point, searched from several starting structures in PBEsol, corrected for its size, and set against HSE06's band edges", "program": "VASP 6.6.1, with our DFT code for the band edges and the permittivity, and pydefect 0.10.1 for the correction"}, "notes": ["Charges from +1 to −1 were calculated, in a supercell of 112 atoms whose images lie 13.1 Å apart. There, at one mean-value k-point, away from Γ, VASP relaxed eleven defect structures with PBEsol, and then, with r²SCAN, the best at each charge that the defect held. A relaxation stops, often at its first step in the second functional, once it is predicted to gain under 4 meV more in the first or 8 meV in the second, and that gain is counted. One that runs out of steps may have up to 50 meV left. The size correction (after Kumagai and Oba) uses a static permittivity of 21 to 31 by axis. Of two sites it is on the one that is lowest at a charge of +1, by 0.92 eV in PBEsol. Its other charges were started only there, and on another site its levels may differ.", "H₂ and N₂ are taken as no richer than at 1000 K and 1 bar, and all else is at 0 K."], "caution": "Some of these results are doubtful; see the notes after them.", "structure": {"cell": {"a": 9.822, "b": 13.714, "c": 8.727}, "sites": [["Li", "4c", 0.135, 0.25, 0.2443], ["Ca", "4c", 0.3838, 0.25, 0.8047], ["Ca", "8d", 0.0892, 0.1101, 0.945], ["Ca", "8d", 0.1135, 0.6105, 0.6698], ["Ca", "8d", 0.1847, 0.119, 0.5457], ["Ge", "4c", 0.3929, 0.25, 0.4235], ["Ge", "8d", 0.1317, 0.5251, 0.2875], ["H", "4c", 0.0234, 0.25, 0.4597], ["H", "4c", 0.1334, 0.25, 0.748], ["H", "4c", 0.2479, 0.25, 0.0408]], "relaxed_in": "r²SCAN", "starting_structure": "a calculated one from the Materials Project"}, "values": {"host_band_gap_eV": 1.24, "stable_charges": [1, 0], "transition_levels": [{"charges": "+1/0", "above_valence_band_eV": 1.03, "below_conduction_band_eV": 0.21}], "formation_energy_with_fermi_level_at_valence_band_top_eV": {"+1": 0.48, "0": 1.52, "-1": 2.98}, "formation_energy_with_fermi_level_in_mid_gap_eV": 1.1, "growth_for_these_energies": {"favours_the_defect": "most", "chemical_potentials_from_elements_at_0_K_eV": {"N": -2.79, "Ge": -1.93}, "in_equilibrium_with": ["elemental Li", "solid CaH₂ from the Materials Project", "solid Ca₆Ge₂NH from Alexandria"]}, "unpaired_electrons": {"+1": 0, "0": 1}, "capture_of_a_carrier": {"charge_before": 0, "captures": "hole", "zero_phonon_line_eV": 1.03, "relaxation_energy_eV": 0.13, "mean_phonon_energy_meV": null, "huang_rhys_factor": null, "classical_barrier_to_nonradiative_capture_eV": null, "emission_peak_if_radiative_eV": 0.9, "emission_width_at_300_K_eV": 0.2}}, "ground_state": {"method": "r²SCAN", "program": "our DFT code", "energy_above_hull_meV_per_atom": 0, "magnetic_order": "none"}, "notes_on_the_results": {"notes": ["Aligned by the mean electrostatic potential, HSE06's valence-band top lies 0.16 eV below r²SCAN's, and its conduction-band bottom 0.10 eV above r²SCAN's, whose gap is 0.99 eV with the supercell's settings. Unless it is said below, a deep level stays put while those edges move, so its depth changes by that edge's shift.", "No negative state was found to be stable in the gap (though the crossing (0/−1) lies only 0.22 eV inside the conduction band).", "At a charge of +1, it has 6 Ca at 2.57 to 2.75 Å and 1 Li at 2.91 Å, where Ge had 2 Li at 2.79 to 2.98 Å and 7 Ca at 2.92 to 3.33 Å (of which 1 Li is now 3.18 Å away and 1 Ca is now 3.56 Å away). At a charge of 0, with one unpaired electron, it has 6 Ca at 2.55 to 2.69 Å and 1 Li at 2.95 Å, where Ge had 2 Li at 2.79 to 2.98 Å and 7 Ca at 2.92 to 3.33 Å (of which 1 Li is now 3.20 Å away and 1 Ca is now 3.54 Å away).", "At a charge of 0 the defect can capture a hole from the valence-band top, which frees 1.03 eV. The atoms then move, by 1.3 amu^½ Å in mass-weighted distance, and give 0.13 eV to phonons, so the emission peaks at 0.90 eV. Of that relaxation, 0.07 eV is the correction for the cell's size, mostly for the ions' polarisation beyond it. The motion and its forces are only those within the cell. They relax too little within the cell for the phonons' energy to be told from noise, but by a classical estimate the band is 0.20 eV wide at half its height at 300 K. As it came, that energy is 37 meV, for a Huang–Rhys factor of 3.7, which is only for information. The two states' parabolas cross 1.5 eV up, which is the classical barrier to capture without light. Any error in HSE06's gap passes into these energies. With so little relaxation the barrier can't be told from noise either. In our tests in GaN, this method's emission peaks were 0.15 to 0.9 eV too low.", "At a charge of −1 the extra electrons spread widely from each of the search's usual starting structures that settled in PBEsol, whose conduction band lies too low. So four distorted starting structures were relaxed again at a k-point where that band lies 0.13 eV higher. None gave a settled structure with those electrons localised in the gap. A DX centre isn't ruled out.", "At a charge of −1, where it isn't stable, the last carriers may be the band's own, which only so small a cell holds near the defect. Only the nearest neighbours are listed, so longer bonds may be left out.", "The remaining notes are on the crystal's structure and ground state.", "At its size, the gap in r²SCAN is typically 20 to 40% too narrow, by our tests, and can be under half the real one."], "on_the_method": {"known_error": "Twenty donors' levels were 0.15 eV from measured ones on average, but the seven deeper than 0.1 eV were 0.4 off and the worst 1.4; formation energies were 0.5 eV off for Schottky and Frenkel pairs, nearly all in halides, and a like calculation of neutral oxygen vacancies was 0.8 eV off."}}, "run_times": {"this_property": ["Our DFT code, r²SCAN single point (56 atoms, 8 k-points): 48 s on 4 vCPUs (Intel Xeon).", "Our DFT code, HSE06 single point with band energies (56 atoms, 4 k-points, bands at 1 k-point): 3.8 min on 32 vCPUs (Intel Xeon).", "Our DFT code, r²SCAN single point with band energies (56 atoms, 24 k-points, bands at 4 k-points): 18 s on 16 vCPUs (AMD EPYC).", "Our DFT code, r²SCAN DFPT Γ-point phonons, permittivity and Born charges with their ground state (56 atoms, 24 k-points, further k-points of its own for the field's response): 9.5 min on 16 vCPUs (AMD EPYC).", "pydefect, finite-size charge corrections, 13 runs: 2 to 4 s each on 4 vCPUs, summing to 28 s.", "Its runs, timed or not, include those on the perfect crystal, and any on an element, but not those behind its hull of competing phases."]}}